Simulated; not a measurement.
{"formula": "V6CrFe", "space_group": "C2/m", "property": "altermagnetism and spin splitting", "method": {"name": "r²SCAN", "program": "dft", "known_error": "Its classing of a given order agreed with a second analysis for all 137 antiferromagnets in our tests, so it is as sure as the calculated order and structure."}, "notes": ["In the calculated order, spins are opposed in all of the Cr–V2 pairs at 2.53 Å and in all of the Fe–V2 pairs at 2.53 Å. An element's sites are numbered as they come in the structure. The real crystal's pattern can be another.", "The remaining notes are on the crystal's structure and ground state.", "r²SCAN puts the magnetic metals Cr, Fe and Co too low in energy beside many of their compounds, so one that has been made can seem unstable, most of all where that element is among its competing phases.", "r²SCAN can give a metal moments that are too large, or that the real one lacks, and can choose the wrong order."], "values": {"is_altermagnet": false, "largest_spin_moment_within_a_sphere_μB": 2.01}, "structure": {"cell": {"a": 5.08, "b": 8.197, "c": 4.984, "beta": 98.58}, "sites": [["V", "4i", 0.2484, 0, 0.4986], ["V", "8j", 0.1245, 0.25, 0.7502], ["Cr", "2a", 0, 0, 0], ["Fe", "2b", 0, 0.5, 0]], "relaxed_in": "r²SCAN", "starting_structure": "a calculated one from the Alexandria database"}, "ground_state": {"method": "r²SCAN", "program": "dft", "energy_above_hull_meV_per_atom": 42, "magnetic_order": "antiferromagnetic"}, "notes_on_the_results": {"notes": ["It isn't an altermagnet, since a translation takes one spin's atoms to the other's, which makes the two spins' bands the same at every k-point. None of the orders that were searched is one."]}}